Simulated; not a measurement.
{"property": "migration barrier of a dopant or an impurity", "host": "TaN", "host_structure": "WC-type", "guest": "Cu", "defect": "Cu on a site of Ta, paired with a vacancy of Ta", "definition": "The highest point of the lowest path that was found on which the guest can travel without end in at least one direction, counted from the defect's lowest form (a form is a relaxed local minimum). As for diffusion in equilibrium, the path needn't pass through that form, though a guest that starts there has to get out of it first. Only paths on which the vacancy stays within 4.2 Å of the guest's site count, so the path has any way that the vacancy needs round the guest as well as their exchange. At most one host atom may be on a site of another element, and it has to stay near the guest. It leaves out the energy to form the vacancy.", "method": "Plane-wave PAW DFT in our DFT code, on the host's r²SCAN lattice, with the supercell fixed and all atoms free. Forms were relaxed from many starts and joined by climbing-image elastic bands, in r²SCAN at 420 eV, in 96 sites with 2×2×2 k-points. In all it took 16 relaxations and 23 bands in r²SCAN. r²SCAN's barrier is from single points on the deciding structures, at 520 eV with 5×5×4 k-points. It has no spin polarisation. There is no zero-point, thermal, spin–orbit or added dispersion term.", "known_errors": "r²SCAN missed 10 measured activation energies of solutes in Cu and Al by 0.23 eV on average (at worst 0.56 too low). No other host was checked. The search can miss a lower form or path. A second one, with other random starts and twice the effort, moved 3 of 97 barriers by over 0.1 eV. VASP, on the same structures, came within 0.02 eV of 18 r²SCAN barriers of closed-shell defects in hosts with a gap, on average, and 0.11 at worst.", "doubts": ["Some of these results are doubtful; see the notes after them."], "migration_barrier_eV": {"r2SCAN": 2.82}, "r2SCAN_barrier_is_for_travel": "within the (0 0 1) plane", "highest_hop_in_which_the_guest_moves": {"top_over_the_lowest_form_eV": {"r2SCAN": 1.03}, "top_over_its_own_lower_end_in_r2SCAN_as_relaxed_eV": 1.02}, "directions": {"about": "These are r²SCAN's as relaxed, and those by extent count from form A. Directions and planes are in the conventional cell, and stand for their equivalents, which together may span more dimensions than one path does. All but the lowest had a lighter search, and so are upper bounds.", "r2SCAN_barriers_by_extent_of_travel_eV": {"within the (0 0 1) plane": 2.79, "in all three dimensions": 4.47}}, "path": {"about": "Structures and energies here are r²SCAN's as relaxed, before the final single points, and energies count from form A. A letter stands for all of a form's copies by symmetry, and a hop may be taken either way. Up to five of the lowest forms are listed, with those on the path. Other atoms than those named may lie well off their sites.", "forms": {"A": {"r2SCAN_energy_eV": 0.0, "is": "Cu on a site of Ta, with a site of Ta empty 2.9 Å from its own. Nearest to the guest are 6 N at 2.29 to 2.36 Å and 3 Ta at 2.76 to 2.81 Å."}, "B": {"r2SCAN_energy_eV": 0.45, "is": "Cu between the sites, which leaves two sites empty, 2.9 Å apart. Nearest to the guest are 3 N at 1.93 Å."}, "C": {"r2SCAN_energy_eV": 0.76, "is": "Cu on a site of Ta, with a site of Ta empty 4.1 Å from its own. Nearest to the guest are 6 N at 2.20 to 2.36 Å."}, "D": {"r2SCAN_energy_eV": 1.87, "is": "Cu 0.5 Å from a site of Ta, with a site of Ta empty 2.9 Å from its own. Nearest to the guest are 2 N at 2.00 Å, 1 Ta at 2.43 Å and 4 N at 2.48 to 2.49 Å."}, "E": {"r2SCAN_energy_eV": 5.42, "is": "Cu 0.9 Å from a site of N, with a site of Ta empty 2.2 Å from its own, and a host atom on another element's site. Nearest to the guest are 1 N at 1.84 Å."}}, "hops": [{"hop": 1, "between": ["A", "D"], "largest_moves": "Ta by 1.6 Å and Cu by 0.5 Å", "r2SCAN_energies_along_it_eV": [0.0, 0.49, 1.72, 2.25, 2.07, 1.87]}, {"hop": 2, "between": ["A", "A"], "largest_moves": "Ta by 2.6 Å", "r2SCAN_energies_along_it_eV": [0.0, 0.55, 2.02, 2.73, 2.79, 2.3, 0.82, 0.05], "is_the_highest": true}, {"hop": 3, "between": ["A", "A"], "largest_moves": "Cu by 3.0 Å", "r2SCAN_energies_along_it_eV": [0.0, 0.2, 0.76, 1.02, 0.86, 0.49, 0.15, 0.02]}], "a_sequence_of_hops_that_repeats": [1, 1, 2, 3], "at_the_highest_saddle": "Nearest to the guest are 6 N at 2.30 to 2.31 Å and 5 Ta at 2.82 to 2.87 Å."}, "r2SCAN_as_relaxed_by_sites_in_the_supercell_eV": {"96": 2.79}, "structures": {"about": "The cells are the host's r²SCAN ones. The atoms are those within 4.5 Å of the guest, in Å from it, as r²SCAN relaxed them. The saddle needn't lie beside the lowest form.", "space_group": "P-6m2 (187)", "conventional_cell_ang": [[2.936, 0.0, 0.0], [-1.468, 2.543, 0.0], [0.0, 0.0, 2.885]], "supercell_ang": [[0.0, -10.171, 0.0], [-8.808, 5.085, 0.0], [0.0, 0.0, -11.538]], "lowest_form": ["Cu 0.00 0.00 0.00", "N 1.49 -0.86 -1.51", "N 1.49 -0.86 1.52", "N -1.53 -0.85 -1.48", "N -1.53 -0.85 1.49", "N 0.06 1.84 -1.47", "N 0.06 1.84 1.47", "Ta 1.50 -2.32 0.00", "Ta 0.03 0.05 -2.80", "Ta 0.03 0.04 2.81", "Ta -1.46 -2.48 0.00", "Ta -2.89 0.02 0.00", "Ta -1.38 2.59 0.00", "Ta 1.52 2.58 0.00", "N 0.03 -3.32 -1.43", "N 0.03 -3.32 1.43", "N -2.88 1.73 -1.42", "N -2.88 1.73 1.42", "N 2.95 1.85 -1.47", "N 2.95 1.85 1.47", "Ta 2.97 0.04 -2.75", "Ta 2.97 0.04 2.75", "Ta -1.45 -2.49 -2.88", "Ta -1.45 -2.49 2.88", "Ta 1.50 -2.48 -2.88", "Ta 1.50 -2.48 2.89", "Ta -2.91 0.04 -2.88", "Ta -2.91 0.04 2.88", "Ta -1.42 2.60 -2.88", "Ta -1.42 2.60 2.88", "Ta 1.51 2.62 -2.88", "Ta 1.51 2.62 2.88"], "highest_saddle": ["Cu 0.00 0.00 0.00", "N -1.47 -0.96 1.48", "N -1.47 -0.96 -1.49", "N 0.10 1.76 1.49", "N 0.10 1.76 -1.49", "N 1.49 -0.85 1.56", "N 1.49 -0.85 -1.56", "Ta -2.82 -0.12 0.00", "Ta -1.30 2.50 0.00", "Ta 0.05 -0.03 2.84", "Ta 0.05 -0.03 -2.84", "Ta 2.55 -1.33 0.00", "Ta -1.41 -2.61 0.00", "Ta 1.56 2.53 0.00", "N -2.77 1.60 1.45", "N -2.77 1.60 -1.45", "N -0.04 -3.46 1.48", "N -0.04 -3.46 -1.48", "N 2.98 1.76 1.48", "N 2.98 1.76 -1.48", "Ta -2.87 -0.05 2.89", "Ta -2.87 -0.05 -2.89", "Ta -1.38 2.52 2.89", "Ta -1.38 2.52 -2.89", "Ta 1.52 -2.58 2.81", "Ta 1.52 -2.58 -2.81", "Ta 3.00 -0.02 2.82", "Ta 3.00 -0.02 -2.82", "Ta -1.43 -2.60 2.89", "Ta -1.43 -2.60 -2.89", "Ta 1.54 2.54 2.89", "Ta 1.54 2.54 -2.89"]}, "notes_on_the_results": {"doubts": ["1 of the search's elastic bands or relaxations gave no result, which could hide a lower path."]}, "warnings_in_any_run_including_those_set_aside": {"cutoff_below_recommended": "The cutoff of 420 eV is below the recommended 500 eV.", "neb_end_point": "The last end point has a residual force of 0.131 eV/Å, so the barrier from this end point is underestimated.", "neb_electronic_states": "The barrier may be based on energies from two different electronic states."}, "run_times": ["a stretch of the search, which is many r²SCAN relaxations and elastic bands, in our DFT code, 3 runs (95 atoms): 707 to 7,011 s each on 16 vCPUs (AMD EPYC).", "r²SCAN single point, at the higher cutoff and on the finer mesh, in our DFT code, 3 runs (95 atoms): 310 to 349 s each on 16 vCPUs (AMD EPYC)."]}